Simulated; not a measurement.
{"formula": "C14H8Cl2N2O4", "space_group": "P-1", "property": "spin–orbit splittings at the band edges", "method": {"name": "r²SCAN with spin–orbit coupling", "program": "dft", "known_error": "In our tests on 11 semiconductors with no atom heavier than tellurium, r²SCAN's split-off energies were typically 5% under the measured ones (in Carrier and Wei, arXiv:cond-mat/0403409), while its gaps are usually too narrow, and its spin splittings have had only one test against measurement (Sakano et al., arXiv:1205.3005)."}, "notes": ["The bands, and so the gap, were made self-consistent with spin–orbit coupling, with no atom moved.", "The crystal has an inversion, which with time reversal keeps every level twofold, so no band's spins are split.", "Coordinates of k are in the reciprocal axes of the conventional cell."], "caution": "The crystal's structure or ground state is in some doubt; see the notes after the results.", "values": {"r²SCAN_gap_without_the_coupling_eV": 1.4, "r²SCAN_gap_with_the_coupling_eV": 1.4, "valence_top_at": "near k = (0.31, −0.5, 0)", "conduction_bottom_at": "near k = (0.13, 0, 0.31)", "valence_spin_splitting_meV": 0, "valence_spin_splitting_coefficient_α_eV_Å": 0, "conduction_spin_splitting_meV": 0, "conduction_spin_splitting_coefficient_α_eV_Å": 0}, "structure": {"cell": {"a": 3.697, "b": 7.829, "c": 22.041, "alpha": 93.66, "beta": 96.64, "gamma": 91.14}, "sites": [["C", "2i", 0.0216, 0.047, 0.4385], ["C", "2i", 0.033, 0.945, 0.9374], ["C", "2i", 0.1165, 0.5988, 0.7712], ["C", "2i", 0.1359, 0.1685, 0.0245], ["C", "2i", 0.1448, 0.8395, 0.5194], ["C", "2i", 0.1731, 0.882, 0.461], ["C", "2i", 0.1693, 0.1197, 0.9649], ["C", "2i", 0.1844, 0.4607, 0.8058], ["C", "2i", 0.1801, 0.5924, 0.7091], ["C", "2i", 0.3208, 0.3107, 0.779], ["C", "2i", 0.3183, 0.4486, 0.6823], ["C", "2i", 0.4205, 0.9705, 0.2765], ["C", "2i", 0.3929, 0.3054, 0.7167], ["C", "2i", 0.4992, 0.9669, 0.2154], ["H", "2i", 0.0111, 0.713, 0.7925], ["H", "2i", 0.1329, 0.4646, 0.8533], ["H", "2i", 0.1188, 0.7007, 0.6817], ["H", "2i", 0.3157, 0.0839, 0.2983], ["H", "2i", 0.317, 0.1738, 0.8846], ["H", "2i", 0.3469, 0.8315, 0.3805], ["H", "2i", 0.37, 0.4419, 0.635], ["H", "2i", 0.4583, 0.0778, 0.1887], ["O", "2i", 0.045, 0.0753, 0.385], ["O", "2i", 0.0732, 0.909, 0.8837], ["O", "2i", 0.3314, 0.784, 0.4225], ["O", "2i", 0.3216, 0.2196, 0.9295], ["N", "2i", 0.3804, 0.1712, 0.812], ["N", "2i", 0.4686, 0.8369, 0.3095], ["Cl", "2i", 0.2885, 0.3664, 0.0556], ["Cl", "2i", 0.3102, 0.6517, 0.5452]], "relaxed_in": "r²SCAN+rVV10", "starting_structure": "a measured one from the Crystallography Open Database"}, "ground_state": {"method": "r²SCAN+rVV10", "program": "dft", "energy_above_hull_meV_per_atom": 333, "magnetic_order": "none"}, "notes_on_the_results": {"notes": ["Without the coupling, neither edge is a threefold level that lies clear of the other bands, so no split-off energy is given.", "The remaining notes are on the crystal's structure and ground state.", "In our tests on crystals of molecules, so narrow a gap in r²SCAN+rVV10 was typically 25 to 40% narrower than HSE06's, which may itself be too narrow."]}, "run_times": {"this_property": ["r²SCAN single point, 2 runs (60 atoms): 12 s (72 k-points) and 13 s (18 k-points) on 16 vCPUs.", "r²SCAN single point with band energies, 2 runs (60 atoms, 18 k-points): 21 s (bands at 45 k-points) and 97 s (bands at 74 k-points) on 16 vCPUs (Intel Xeon).", "r²SCAN+SOC single point with band energies (60 atoms, 18 k-points, with a search for the band edges over many further k-points): 3.0 min on 16 vCPUs (Intel Xeon).", "Together these used 86 vCPU-minutes."]}}